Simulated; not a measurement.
{"formula": "EuGa2I6", "space_group": "R3", "property": "relaxed structure and formation energy", "method": {"name": "r²SCAN+rVV10", "program": "our DFT code", "known_error": "On layered crystals in our tests, it missed measured formation enthalpies by 0.08 eV per atom and volumes by 1.9% on average. Its competing phases and elements may have used any of our builds. Put on one zero, their energies agreed within 0.13 meV per atom in nine of ten, but about one magnetic run in fifty ended in another state."}, "notes": ["A learned potential took the relaxation's first steps, and DFT finished it. No distortion of lower symmetry was looked for, except any that an order of spins or orbitals brings, so the crystal may be unstable against one.", "The values with spin–orbit coupling rest on a further run, with no atom moved and the spins started along c. All the others leave it out. In our tests on six compounds, our DFT code and VASP differed by 0.01 eV per atom on average in the coupling's effect on the formation energy.", "The hull is built from a list of measured and predicted phases of these elements, in the same method. Most of those were relaxed by a learned potential and then loosely by DFT, which in a few left the potential's cell as it was.", "A label such as Ga1 counts that element's sites, in the structure's order.", "Our list of phases has no other structure of this formula, so none was compared.", "r²SCAN can make the volume of a compound of divalent Eu 5% too small.", "With spin–orbit coupling a gap in r²SCAN+rVV10 is usually too narrow, so it needn't be nearer the real one than the gap without.", "r²SCAN+rVV10 can choose the wrong magnetic order, or give one to a crystal that really has none."], "caution": "Some of these results are doubtful; see the notes after them.", "values": {"formation_energy_eV_per_atom": -0.971, "energy_above_hull_meV_per_atom": 0, "cohesive_energy_eV_per_atom": 2.88, "band_gap_eV": 1.03, "gap_is_direct": false, "least_direct_gap_eV": 1.07, "density_g_per_cm3": 4.75, "volume_Å3_per_atom": 40.87, "magnetic_order": "ferromagnetic", "kind_of_order_is_decided_in_this_method": false, "net_moment_μB_per_formula_unit": 7.0, "formation_energy_with_spin_orbit_eV_per_atom": -0.955, "band_gap_with_spin_orbit_eV": 0.76, "dimensions_of_bonding": 2, "is_polar": true, "nearest_neighbours_Å": {"Ga–Ga": 2.39, "Ga–I": 2.61, "Eu–I": 3.27}, "neighbours": {"Eu": "6 I at 3.27 Å [EuI₆ octahedron, angles 82 to 98°]", "Ga1": "1 Ga at 2.39 Å and 3 I at 2.61 Å [GaI₃, with angles of 108°]", "Ga2": "1 Ga at 2.39 Å and 3 I at 2.61 Å [GaI₃, with angles of 108°]", "I1": "1 Ga at 2.61 Å and 1 Eu at 3.27 Å", "I2": "1 Ga at 2.61 Å and 1 Eu at 3.27 Å"}, "lowest_mixture_of_other_formulas": [{"formula": "GaI2", "space_group": "C2/m", "share_of_atoms": 0.667, "formation_energy_eV_per_atom": -0.499, "structure_is_by_analogy": true}, {"formula": "EuI2", "space_group": "Pnma", "share_of_atoms": 0.333, "formation_energy_eV_per_atom": -1.856, "structure_is_from": "the Materials Project"}], "energy_above_that_mixture_meV_per_atom": -20}, "structure": {"cell": {"a": 7.418, "c": 23.155}, "sites": [["Eu", "3a", 0, 0, 0], ["Ga", "3a", 0, 0, 0.2811], ["Ga", "3a", 0, 0, 0.3843], ["I", "9b", 0.0023, 0.3383, 0.0909], ["I", "9b", 0.0036, 0.6673, 0.9081]], "relaxed_in": "r²SCAN+rVV10", "before_relaxation": {"source": "a guess, made by putting other elements into another crystal's structure, and relaxing or resizing it with learned potentials", "space_group": "R3", "cell": {"a": 7.846, "c": 25.461}, "sites": [["Eu", "3a", 0, 0, 0], ["Ga", "3a", 0, 0, 0.2854], ["Ga", "3a", 0, 0, 0.3796], ["I", "9b", 0.0405, 0.3376, 0.0841], ["I", "9b", 0.0421, 0.706, 0.9147]]}}, "notes_on_the_results": {"notes": ["Another state ties with parallel spins, which are shown by convention.", "Through its 6 I, Eu shares corners with 6 Ga. Through its 3 I, each Ga shares corners with 3 Eu.", "The strongest bonds, judged by their lengths, form layers, and the shortest contact between those is I–I at 4.27 Å.", "The formation energy is relative to distorted bcc Eu (antiferromagnetic in r²SCAN+rVV10), α-Ga and solid I₂.", "The GaI₂ in the mixture lies 15 meV per atom below a measured form, which is in space group R3c (COD 1537330).", "The magnetic order is undecided, since the lowest states are too close to rank with confidence. The spins lie 7.4 Å or more apart and hardly couple, so they would be paramagnetic at all but the lowest temperatures.", "The band gap runs from the top of the valence bands at Γ in the majority spin to the bottom of the conduction bands at a point near k = (0.33, 0.34, 0.29) in the other. The least direct gap within one spin lies at a point near k = (0.33, 0.34, 0.29). r²SCAN puts europium's filled 4f states too high, so the real gap may be much wider than r²SCAN's. Here k is in the reciprocal axes of the conventional cell."]}, "run_times": {"relaxation_and_ground_state": ["The learned potential PET-OMat, first guess at the structure, which DFT may not use (9 atoms): 8 s on 4 vCPUs (AMD EPYC).", "Our DFT code, r²SCAN+rVV10 single point, 4 runs (9 atoms, spin-polarised): from 14 s (25 k-points, light settings) to 30 s (25 k-points) on 4 vCPUs (Intel Xeon), summing to 85 s.", "Our DFT code, r²SCAN+rVV10 single point, 7 runs (spin-polarised, light settings): from 8 s to 27 s (both of those: 18 atoms, 16 k-points) on 16 vCPUs, summing to 1.8 min.", "Our DFT code, r²SCAN+rVV10 relaxation, 5 runs (spin-polarised): from 6 s (9 atoms, 25 k-points, 2 steps) to 1.7 min (18 atoms, 64 k-points, 2 steps) on 16 vCPUs, summing to 2.6 min.", "Our DFT code, r²SCAN+rVV10 single point with band energies, 3 runs (9 atoms, 128 k-points, spin-polarised): from 14 s (bands at 30 k-points) to 21 s (bands at 51 k-points) on 16 vCPUs (AMD EPYC), summing to 51 s.", "Our DFT code, r²SCAN+rVV10 single point with band energies (9 atoms, 25 k-points, bands at 13 k-points, spin-polarised): 45 s on 4 vCPUs (Intel Xeon).", "Our DFT code, r²SCAN+rVV10+SOC single point with band energies, 2 runs (9 atoms, 25 k-points): 15 s (bands at 13 k-points) and 41 s (with a search for the band edges over many further k-points) on 16 vCPUs.", "Together these used 1.8 vCPU-hours."]}}